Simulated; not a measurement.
{"formula": "Al4SiC4", "space_group": "P6_3mc", "property": "point defect", "of": {"defect": "Al vacancy", "site": ["Al", "2b", "1/3", "2/3", 0.3035]}, "method": {"name": "HSE06 supercell at one k-point, with the atoms held where r²SCAN left them after a search in PBEsol, and corrected for its size", "program": "VASP 6.6.1, with our DFT code for the band gap and the permittivities, and pydefect 0.10.1 for the correction", "known_error": "This sort of defect wasn't checked systematically, but donors' levels deeper than 0.1 eV were 0.3 eV from measured ones on average, and anion vacancies' 0.5 eV."}, "notes": ["The remaining notes are on the crystal's structure and ground state.", "The gap in r²SCAN is typically 20 to 30% too narrow, by our tests."], "caution": "Some of these results are doubtful; see the notes after them.", "structure": {"cell": {"a": 3.276, "c": 21.689}, "sites": [["Al", "2a", 0, 0, 0], ["Al", "2b", "1/3", "2/3", 0.0849], ["Al", "2b", "1/3", "2/3", 0.3035], ["Al", "2b", "1/3", "2/3", 0.8956], ["Si", "2a", 0, 0, 0.1858], ["C", "2a", 0, 0, 0.1], ["C", "2a", 0, 0, 0.3488], ["C", "2b", "1/3", "2/3", 0.2132], ["C", "2b", "1/3", "2/3", 0.9836]], "relaxed_in": "r²SCAN", "starting_structure": "a measured one from the Crystallography Open Database"}, "values": {"stable_charges": null, "transition_levels": null}, "ground_state": {"method": "r²SCAN", "program": "our DFT code", "energy_above_hull_meV_per_atom": 51, "magnetic_order": "none"}, "notes_on_the_results": {"notes": ["Charges from +1 to −3 were calculated, in a supercell of 126 atoms whose images lie 8.7 Å apart. There, at one mean-value k-point, away from Γ, VASP relaxed 25 defect structures with PBEsol, and then, with r²SCAN, the best at each charge that the defect held. A relaxation stops, often at its first step in the second functional, once it is predicted to gain under 4 meV more in the first or 8 meV in the second, and that gain is counted. One that runs out of steps may have up to 50 meV left. The size correction (after Kumagai and Oba) uses a static permittivity of 13.6 to 16.2 by axis. Of three sites it is on the one that is lowest at a charge of −3, by 4.06 and 4.11 eV in PBEsol. Its other charges were started only there, and on another site its levels may differ. Of the four sites that Al has, only three were calculated.", "VASP then ran HSE06 on four of the defect's structures and on the perfect cell, with the atoms held. Those are the states that were stable in r²SCAN or might become so, and the hybrid hasn't tested any other charge. The valence-band top is the perfect cell's highest level, moved by r²SCAN's step from its k-point to the true top, and the gap of 1.9 eV is HSE06's by our DFT code.", "Its levels in HSE06 aren't settled, since not every run finished soundly.", "Counting from the valence-band top, the study from r²SCAN's energies, in the same gap, has (0/−1) not settled; (−1/−2) not settled; (−2/−3) at 1.12 eV. Not all of that study's levels are settled.", "These further numbers aren't settled. By HSE06's own states, at +1, −2 and −3, (+1/−2) lies 0.02 eV above the valence-band top, and (−2/−3) lies 0.96 eV below the conduction-band bottom.", "The remaining notes are on the crystal's structure and ground state.", "Learned potentials relaxed some other structures of this formula and put them higher, and DFT didn't calculate them, so one may still be lower."]}, "run_times": {"this_property": ["Our DFT code, r²SCAN single point (18 atoms, 98 k-points): 9 s on 4 vCPUs (Intel Xeon).", "Our DFT code, HSE06 single point (18 atoms, 128 k-points): 42 s on 16 vCPUs (AMD EPYC).", "Our DFT code, r²SCAN single point with band energies (18 atoms, 162 k-points, bands at 4 k-points): 12 s on 4 vCPUs (AMD EPYC).", "Our DFT code, r²SCAN DFPT Γ-point phonons, permittivity and Born charges with their ground state (18 atoms, 128 k-points, further k-points of its own for the field's response): 30 s on 16 vCPUs (AMD EPYC).", "pydefect, finite-size charge corrections, 30 runs: 2 to 5 s each on 4 vCPUs, summing to 91 s.", "Its runs, timed or not, include those on the perfect crystal, and the semilocal search for the defect's structures."]}}